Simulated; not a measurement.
{"formula": "Li3In(BO3)2", "space_group": "P2_1/c", "property": "band gap", "method": {"name": "HSE06, without phonons or spin–orbit coupling, but for the values that name the coupling", "program": "dft"}, "values": {"band_gap_eV": 5.46, "gap_type": "direct", "valence_top_at": "Γ", "conduction_bottom_at": "Γ", "least_direct_gap_eV": 5.46, "band_gap_with_spin_orbit_eV": 5.47}, "structure": {"cell": {"a": 5.179, "b": 8.94, "c": 11.277, "beta": 116.64}, "sites": [["Li", "4e", 0.0171, 0.0234, 0.1765], ["Li", "4e", 0.0492, 0.6591, 0.8802], ["Li", "4e", 0.4152, 0.0119, 0.5911], ["In", "4e", 0.4678, 0.6679, 0.6224], ["B", "4e", 0.0456, 0.1731, 0.3805], ["B", "4e", 0.4628, 0.1711, 0.1306], ["O", "4e", 0.1028, 0.185, 0.8468], ["O", "4e", 0.1812, 0.656, 0.0872], ["O", "4e", 0.2061, 0.0514, 0.3815], ["O", "4e", 0.3169, 0.6671, 0.4078], ["O", "4e", 0.3276, 0.0424, 0.1377], ["O", "4e", 0.3745, 0.196, 0.6638]], "relaxed_in": "r²SCAN", "starting_structure": "a measured one from the Crystallography Open Database"}, "ground_state": {"method": "r²SCAN", "program": "dft", "energy_above_hull_meV_per_atom": 5, "band_gap_eV": 4.27, "magnetic_order": "none"}, "notes_on_the_results": {"notes": ["The gap with spin–orbit coupling is HSE06's, plus the 0.01 eV that the coupling adds to the gap in r²SCAN on this structure."], "on_the_method": {"known_error": "In our tests on crystals other than halides to which it gave 4 to 6 eV, HSE06 missed 14 measured band gaps by 0.4 eV on average, nearly always too narrow, and 28 edges of absorption by as much, either way."}}, "run_times": {"this_property": ["HSE06 single point with band energies (48 atoms, 18 k-points, bands at 6 k-points): 69 s on 16 vCPUs (AMD EPYC).", "r²SCAN+SOC single point with band energies (48 atoms, 24 k-points, with a search for the band edges over many further k-points): 35 s on 16 vCPUs (AMD EPYC).", "Together these used 28 vCPU-minutes.", "Of these, the runs added for a study of the band edges with spin–orbit coupling (methods run: r²SCAN+SOC) used 9.3 vCPU-minutes.", "A calculation may also rest on runs that weren't added for it."]}}